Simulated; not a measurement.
{"formula": "GeNb2Te4", "space_group": "P2_1/c", "property": "point defect", "of": {"defect": "Nb vacancy", "site": ["Nb", "4e", 0.144, 0.715, 0.7499]}, "method": {"name": "HSE06 supercell at one k-point, with the atoms held where r²SCAN+rVV10 left them after a search in PBEsol, and corrected for its size", "program": "VASP 6.6.1, with our DFT code for the band gap and the permittivities, and pydefect 0.10.1 for the correction", "known_error": "This sort of defect wasn't checked systematically, but donors' levels deeper than 0.1 eV were 0.3 eV from measured ones on average, and anion vacancies' 0.5 eV; those tests had no host whose gap r²SCAN closes."}, "notes": ["Charges from +3 to −3 were calculated, in a supercell of 56 atoms whose images lie 10.3 Å apart. There, at one mean-value k-point, away from Γ, VASP relaxed 16 defect structures with PBEsol, and then, with r²SCAN+rVV10, the best at each charge that the defect held. A relaxation stops, often at its first step in the second functional, once it is predicted to gain under 4 meV more in the first or 8 meV in the second, and that gain is counted. One that runs out of steps may have up to 50 meV left. The size correction (after Kumagai and Oba) uses a static permittivity of 10 to 24 by axis, from our DFT code's perturbation theory with r²SCAN. That functional gives this crystal a direct gap of only 0.33 eV, so the permittivity is a rough one, from a coarse k-mesh that avoids the points of high symmetry. Of two sites it is on the one that is lowest at a charge of +1, by 0.01 eV in PBEsol. Its other charges were started only there, and on another site its levels may differ.", "A shallow level's depth isn't the hybrid's own, since the model takes its mass and permittivity from the study in r²SCAN."], "caution": "Some of these results are doubtful; see the notes after them.", "values": {"host_band_gap_eV": 0.24, "stable_charges": [0, -1], "further_charges_may_be_stable": true, "transition_levels": [{"charges": "0/-1", "above_valence_band_eV": 0.03, "below_conduction_band_eV": 0.21, "kind": "shallow acceptor"}]}, "structure": {"cell": {"a": 6.483, "b": 7.947, "c": 15.053, "beta": 107.4}, "sites": [["Ge", "4e", 0.25, 0.1253, 0.2495], ["Nb", "4e", 0.144, 0.715, 0.7499], ["Nb", "4e", 0.3558, 0.0344, 0.7503], ["Te", "4e", 0.0564, 0.011, 0.3813], ["Te", "4e", 0.1266, 0.5112, 0.3819], ["Te", "4e", 0.3733, 0.7387, 0.1185], ["Te", "4e", 0.4447, 0.241, 0.1182]], "relaxed_in": "r²SCAN+rVV10", "starting_structure": "a calculated one from the Materials Project"}, "ground_state": {"method": "r²SCAN+rVV10", "program": "our DFT code", "energy_above_hull_meV_per_atom": 0, "magnetic_order": "none"}, "notes_on_the_results": {"notes": ["VASP then ran HSE06 on four of the defect's structures and on the perfect cell, with the atoms held. Those are the states that were stable in r²SCAN or might become so, and the hybrid hasn't tested any other charge. The valence-band top is the perfect cell's highest level, moved by r²SCAN's step from its k-point to the true top, and the gap of 0.2 eV is HSE06's by our DFT code. Spin–orbit coupling is left out, and may narrow that gap by up to a few tenths of an eV.", "As the Fermi level rises through the gap, the defect's charge goes from 0 to −1. (0/−1) is shallow: no deeper state of its hole was found, and a hydrogen-like model with a calculated band mass of 0.56 free-electron masses binds it by roughly 0.026 eV. No positive state was found to be stable in the gap.", "Counting from the valence-band top, the study from r²SCAN+rVV10's energies, in the same gap, has (0/−1) shallow, about 0.026 eV from the valence-band top by a hydrogen-like model.", "At a charge of −1, its 2 nearest Ge (at first 2.79 to 2.85 Å away) move about 0.15 Å inwards, its 6 nearest Te (at first 2.83 to 2.97 Å away) move about 0.05 Å outwards, and its nearest Nb (at first 2.89 Å away) moves about 0.2 Å inwards.", "The study in r²SCAN has these doubts, which the hybrid hasn't tested. Two or more of the vacancy's holes can bond the anions around it in many ways, and the search began from few of those. In our tests on cations' vacancies a wider one lowered some states by over 1 eV, and changed the stable charges of 25 of 38, mostly by adding a positive one low in the gap. So at the charges that hold that many holes the energy may be too high, and a stable charge or a level may be missing or wrong.", "The remaining notes are on the crystal's structure and ground state.", "The ground state's band edges weren't searched for again with spin–orbit coupling, so its gap with that may be too wide.", "In r²SCAN+rVV10, a gap as narrow as this crystal's is often half the real one, or less."]}, "run_times": {"this_property": ["Our DFT code, r²SCAN single point, 2 runs (28 atoms): 11 s (18 k-points) and 24 s (60 k-points) on 16 vCPUs.", "Our DFT code, r²SCAN single point with band energies, 2 runs (28 atoms, 36 k-points): 84 s (bands at 14 k-points) and 2.0 min (bands at 92 k-points) on 4 vCPUs (Intel Xeon).", "Our DFT code, HSE06 single point with band energies, 2 runs (28 atoms, 16 k-points): 5.4 min (bands at 1 k-point) and 6.4 min (bands at 5 k-points) on 32 vCPUs (AMD EPYC).", "Our DFT code, HSE06 single point (28 atoms, 16 k-points): 6.3 min on 32 vCPUs (AMD EPYC).", "Our DFT code, r²SCAN single point with band energies (28 atoms, 30 k-points, bands at 4 k-points): 15 s on 16 vCPUs (AMD EPYC).", "Our DFT code, r²SCAN DFPT permittivity and Born charges with their ground state (28 atoms, 18 k-points): 22 min on 16 vCPUs (AMD EPYC).", "Our DFT code, r²SCAN DFPT Γ-point phonons with their ground state (28 atoms, 18 k-points): 3.6 h on 16 vCPUs (AMD EPYC).", "pydefect, finite-size charge corrections, 22 runs: 2 to 4 s each on 4 vCPUs (AMD EPYC), summing to 54 s.", "Its runs, timed or not, include those on the perfect crystal, and the semilocal search for the defect's structures."]}}